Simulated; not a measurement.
{"formula": "Ti5Co4Ni", "space_group": "P4/mmm", "property": "plasma frequency and Fermi velocity", "method": {"name": "r²SCAN", "program": "The DFT code and BoltzTraP2 26.3.1", "known_error": "In our tests on 28 metals, its plasma frequencies missed the measured ones by 13% in the median and were mostly too high, most of all in the magnets Fe and FeSn, at 1.7 and 2.6 times the measured."}, "notes": ["BoltzTraP2 interpolated the bands from 3472 irreducible k-points. The sums over the Fermi surface are at 300 K, without spin–orbit coupling. The plasma frequency is Drude's, unscreened. All electrons are taken to have one mean free path λ, which isn't calculated. Correlations that make electrons heavier are left out.", "These are the figures of the magnetic order that is given, and can change much with that order.", "The remaining notes are on the crystal's structure and ground state.", "r²SCAN puts the magnetic metals Cr, Fe and Co too low in energy beside many of their compounds, so one that has been made can seem unstable, most of all where that element is among its competing phases.", "r²SCAN can give a metal moments that are too large, or that the real one lacks, and can choose the wrong order."], "structure": {"cell": {"a": 2.987, "c": 14.971}, "sites": [["Ti", "1a", 0, 0, 0], ["Ti", "2g", 0, 0, 0.1995], ["Ti", "2g", 0, 0, 0.399], ["Co", "2h", 0.5, 0.5, 0.0992], ["Co", "2h", 0.5, 0.5, 0.3], ["Ni", "1d", 0.5, 0.5, 0.5]], "relaxed_in": "r²SCAN", "starting_structure": "a calculated one from the Alexandria database"}, "values": {"plasma_frequency_eV": 3.69, "rms_fermi_velocity_1e5_m_per_s": 3.18, "resistivity_times_mean_free_path_1e-16_ohm_m2": 12.2, "lowest_plasma_frequency_eV": 1.44, "highest_plasma_frequency_eV": 4.4, "resistivity_times_mean_free_path_along_best_axis_1e-16_ohm_m2": 8.72, "resistivity_times_mean_free_path_along_worst_axis_1e-16_ohm_m2": 62.1}, "ground_state": {"method": "r²SCAN", "program": "dft", "energy_above_hull_meV_per_atom": 18, "magnetic_order": "antiferromagnetic"}, "notes_on_the_results": {"notes": ["The plasma frequency is 4.40 eV in the ab plane and 1.44 along c, with a root mean square of 3.69. On their own k-mesh, these sums have 0.69 states per eV and atom at the Fermi level.", "The resistivity times λ is 8.72 × 10⁻¹⁶ Ω m² in the ab plane and 62.1 along c, with a harmonic mean of 12.2."]}, "run_times": {"this_property": ["r²SCAN single point with band energies, 32 runs (20 atoms, 338 k-points, spin-polarised): from 39 s (bands at 45 k-points) to 2.0 min (bands at 272 k-points) on 16 vCPUs, summing to 43 min.", "BoltzTraP2, band interpolation and Boltzmann transport, 5 runs (20 atoms, 28 bands): from 5 s (45 irreducible k-points) to 25 s (1,380 irreducible k-points) on 4 vCPUs (Intel Xeon), summing to 53 s.", "BoltzTraP2, band interpolation and Boltzmann transport (20 atoms, 28 bands, 3,472 irreducible k-points): 71 s on 32 vCPUs (AMD EPYC).", "Together these used 12 vCPU-hours."]}}